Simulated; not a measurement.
{"formula": "HoCoGe", "space_group": "Pnma", "property": "shifts of the vibrations at Γ with pressure", "method": {"name": "harmonic modes at Γ, from force constants by displacements in r²SCAN, in cells with 2% less and more volume, with the shape and atoms relaxed, in the same magnetic order", "program": "Our DFT code, with our own scripts for the modes and their slopes", "known_error": "In our only test on a metal, Sb, the slope was nearly twice the measured one, while in 14 insulators without moments, half of 62 measured slopes, all under 10 cm⁻¹ per GPa, were met within 0.4."}, "notes": ["A Grüneisen parameter is −d ln ν/d ln V, and a slope is that times the frequency over the bulk modulus, both at zero pressure and 0 K.", "In our tests, two codes' Grüneisen parameters differed by up to 0.15 for lines above 170 cm⁻¹, and mostly by up to 0.4 for those from 90 to 150, and none under 90 was compared. For a line near 90 cm⁻¹ that pressure softens fast, they were −5.9 and −4.4.", "In our tests on 20 non-magnetic metals in r²SCAN, 1.5 times the k-points along each axis changed the highest line's Grüneisen parameter by 3% or less in 18, and by 10 and 14% in the other two.", "The k-points can move a metal's low modes far: in our tests a denser mesh raised one by half in one metal, and made a large imaginary one real in another.", "Our tests of these vibrations against measurement had no crystal with a partly filled 4f shell in the core.", "The remaining notes are on the crystal's structure and ground state.", "A real form can lie above another if it is made at high pressure or temperature. DFT can also misrank two forms, as r²SCAN puts rutile above anatase, and hcp Co above bcc.", "Ho is calculated as trivalent, with its 4f electrons held in the core, so their moment and levels are left out. Its PAW file is pslibrary's, regenerated with an added f projector that was set by agreement with VASP.", "r²SCAN puts the magnetic metals Cr, Fe and Co too low in energy beside many of their compounds, so one that has been made can seem unstable, most of all where that element is among its competing phases.", "A non-collinear magnetic order, of which none was calculated, may be lower.", "r²SCAN can give a metal moments that are too large, or that the real one lacks, and can choose the wrong order."], "caution": "Some of these results are doubtful; see the notes after them.", "values": {"highest_mode_slope_cm-1_per_GPa": 4.8, "highest_mode_gruneisen_parameter": 1.87, "least_gruneisen_parameter_of_modes_from_50_cm-1": 0.4, "modes": [{"frequency_cm-1": 83, "symmetry": "B2g", "allowed_in": "Raman", "gruneisen_parameter": 6.1, "slope_cm-1_per_GPa": 5.9, "kinetic_energy_and_motion": "Ho 77%, Co 16%"}, {"frequency_cm-1": 87, "symmetry": "Ag", "allowed_in": "Raman", "gruneisen_parameter": 2.0, "slope_cm-1_per_GPa": 2.0, "kinetic_energy_and_motion": "Ho 85%"}, {"frequency_cm-1": 90, "symmetry": "B3u", "allowed_in": "infrared", "gruneisen_parameter": 2.5, "slope_cm-1_per_GPa": 2.6, "kinetic_energy_and_motion": "Ho 91%"}, {"frequency_cm-1": 98, "symmetry": "B1g", "allowed_in": "Raman", "gruneisen_parameter": 0.5, "slope_cm-1_per_GPa": 0.5, "kinetic_energy_and_motion": "Ho 79%, Ge 17%"}, {"frequency_cm-1": 99, "symmetry": "B3g", "allowed_in": "Raman", "gruneisen_parameter": 1.6, "slope_cm-1_per_GPa": 1.8, "kinetic_energy_and_motion": "Ho 58%, Co 35%"}, {"frequency_cm-1": 100, "symmetry": "Ag", "allowed_in": "Raman", "gruneisen_parameter": 1.6, "slope_cm-1_per_GPa": 1.9, "kinetic_energy_and_motion": "Ho 89%"}, {"frequency_cm-1": 106, "symmetry": "Au", "allowed_in": "neither Raman nor infrared", "gruneisen_parameter": 1.8, "slope_cm-1_per_GPa": 2.2, "kinetic_energy_and_motion": "Ho 85%"}, {"frequency_cm-1": 111, "symmetry": "B1u", "allowed_in": "infrared", "gruneisen_parameter": 2.7, "slope_cm-1_per_GPa": 3.5, "kinetic_energy_and_motion": "Ho 88%"}, {"frequency_cm-1": 124, "symmetry": "B2g", "allowed_in": "Raman", "gruneisen_parameter": 1.7, "slope_cm-1_per_GPa": 2.4, "kinetic_energy_and_motion": "Ho 95%"}, {"frequency_cm-1": 125, "symmetry": "B1u", "allowed_in": "infrared", "gruneisen_parameter": 3.7, "slope_cm-1_per_GPa": 5.4, "kinetic_energy_and_motion": "Co 55%, Ge 34%"}, {"frequency_cm-1": 129, "symmetry": "B3u", "allowed_in": "infrared", "gruneisen_parameter": 1.4, "slope_cm-1_per_GPa": 2.1, "kinetic_energy_and_motion": "Co 52%, Ho 36%"}, {"frequency_cm-1": 129, "symmetry": "Ag", "allowed_in": "Raman", "gruneisen_parameter": 0.4, "slope_cm-1_per_GPa": 0.6, "kinetic_energy_and_motion": "Ge 49%, Co 42%"}, {"frequency_cm-1": 142, "symmetry": "B1g", "allowed_in": "Raman", "gruneisen_parameter": 0.8, "slope_cm-1_per_GPa": 1.3, "kinetic_energy_and_motion": "Co 84%"}, {"frequency_cm-1": 144, "symmetry": "B2g", "allowed_in": "Raman", "gruneisen_parameter": 4.5, "slope_cm-1_per_GPa": 7.5, "kinetic_energy_and_motion": "Co 65%, Ge 32%"}, {"frequency_cm-1": 144, "symmetry": "B3g", "allowed_in": "Raman", "gruneisen_parameter": 1.0, "slope_cm-1_per_GPa": 1.6, "kinetic_energy_and_motion": "Ho 40%, Co 35%, Ge 25%"}, {"frequency_cm-1": 146, "symmetry": "Au", "allowed_in": "neither Raman nor infrared", "gruneisen_parameter": 0.7, "slope_cm-1_per_GPa": 1.2, "kinetic_energy_and_motion": "Co 54%, Ge 32%"}, {"frequency_cm-1": 147, "symmetry": "Ag", "allowed_in": "Raman", "gruneisen_parameter": 1.3, "slope_cm-1_per_GPa": 2.2, "kinetic_energy_and_motion": "Co 74%, Ge 23%"}, {"frequency_cm-1": 151, "symmetry": "B1u", "allowed_in": "infrared", "gruneisen_parameter": 1.5, "slope_cm-1_per_GPa": 2.5, "kinetic_energy_and_motion": "Ho 39%, Co 36%, Ge 25%"}, {"frequency_cm-1": 157, "symmetry": "B3u", "allowed_in": "infrared", "gruneisen_parameter": 3.3, "slope_cm-1_per_GPa": 6.0, "kinetic_energy_and_motion": "Co 61%, Ge 38%"}, {"frequency_cm-1": 158, "symmetry": "B2u", "allowed_in": "infrared", "gruneisen_parameter": 1.1, "slope_cm-1_per_GPa": 2.1, "kinetic_energy_and_motion": "Co 54%, Ho 39%"}, {"frequency_cm-1": 170, "symmetry": "B2g", "allowed_in": "Raman", "gruneisen_parameter": 1.29, "slope_cm-1_per_GPa": 2.5, "kinetic_energy_and_motion": "Co 71%, Ge 21%"}, {"frequency_cm-1": 177, "symmetry": "B3u", "allowed_in": "infrared", "gruneisen_parameter": 1.63, "slope_cm-1_per_GPa": 3.4, "kinetic_energy_and_motion": "Ge 51%, Co 36%; stretches Co–Ge"}, {"frequency_cm-1": 181, "symmetry": "B1u", "allowed_in": "infrared", "gruneisen_parameter": 1.83, "slope_cm-1_per_GPa": 3.8, "kinetic_energy_and_motion": "Co 51%, Ge 47%; stretches Co–Ge"}, {"frequency_cm-1": 184, "symmetry": "B2g", "allowed_in": "Raman", "gruneisen_parameter": 2.09, "slope_cm-1_per_GPa": 4.5, "kinetic_energy_and_motion": "Ge 60%, Co 26%; stretches Co–Ge"}, {"frequency_cm-1": 189, "symmetry": "Ag", "allowed_in": "Raman", "gruneisen_parameter": 1.75, "slope_cm-1_per_GPa": 3.8, "kinetic_energy_and_motion": "Ge 50%, Co 40%; stretches Co–Ge"}, {"frequency_cm-1": 200, "symmetry": "B3u", "allowed_in": "infrared", "gruneisen_parameter": 1.8, "slope_cm-1_per_GPa": 4.2, "kinetic_energy_and_motion": "Ge 71%, Co 25%; stretches Co–Ge"}, {"frequency_cm-1": 200, "symmetry": "B2g", "allowed_in": "Raman", "gruneisen_parameter": 1.97, "slope_cm-1_per_GPa": 4.6, "kinetic_energy_and_motion": "Ge 79%, Co 17%; stretches Co–Ge"}, {"frequency_cm-1": 209, "symmetry": "B1u", "allowed_in": "infrared", "gruneisen_parameter": 2.41, "slope_cm-1_per_GPa": 5.8, "kinetic_energy_and_motion": "Ge 58%, Co 37%; stretches Co–Ge"}, {"frequency_cm-1": 213, "symmetry": "Ag", "allowed_in": "Raman", "gruneisen_parameter": 1.86, "slope_cm-1_per_GPa": 4.6, "kinetic_energy_and_motion": "Ge 58%, Co 39%; stretches Co–Ge"}, {"frequency_cm-1": 216, "symmetry": "B3g", "allowed_in": "Raman", "gruneisen_parameter": 1.79, "slope_cm-1_per_GPa": 4.5, "kinetic_energy_and_motion": "Ge 68%, Co 30%; stretches Co–Ge"}, {"frequency_cm-1": 219, "symmetry": "Au", "allowed_in": "neither Raman nor infrared", "gruneisen_parameter": 1.66, "slope_cm-1_per_GPa": 4.2, "kinetic_energy_and_motion": "Ge 65%, Co 35%; stretches Co–Ge"}, {"frequency_cm-1": 221, "symmetry": "B2u", "allowed_in": "infrared", "gruneisen_parameter": 1.75, "slope_cm-1_per_GPa": 4.5, "kinetic_energy_and_motion": "Ge 68%, Co 26%; stretches Co–Ge"}, {"frequency_cm-1": 221, "symmetry": "B1g", "allowed_in": "Raman", "gruneisen_parameter": 1.87, "slope_cm-1_per_GPa": 4.8, "kinetic_energy_and_motion": "Ge 78%; stretches Co–Ge"}], "bulk_modulus_GPa": 86, "percent_change_of_axes_for_1_percent_of_volume": {"a": 0.34, "b": 0.24, "c": 0.42}}, "structure": {"cell": {"a": 6.918, "b": 4.258, "c": 7.064}, "sites": [["Ho", "4c", 0.0178, 0.25, 0.2016], ["Co", "4c", 0.3416, 0.25, 0.9315], ["Ge", "4c", 0.2028, 0.25, 0.6021]], "relaxed_in": "r²SCAN", "starting_structure": "a calculated one from the Materials Project"}, "ground_state": {"method": "r²SCAN", "program": "our DFT code", "energy_above_hull_meV_per_atom": 10, "magnetic_order_without_4f_moments": "antiferromagnetic"}, "notes_on_the_results": {"notes": ["If it's really a metal, free electrons largely hide the infrared lines.", "A separate calculation of its harmonic spectrum, by frozen waves, found no imaginary mode at its own wavevectors.", "The remaining notes are on the crystal's structure and ground state.", "The crystal lies 10 meV per atom above another structure of this formula, one built by analogy with a form of CeCoGe, in space group P4/nmm."]}, "run_times": {"this_property": ["Our DFT code, r²SCAN relaxation in a fixed cell, 8 runs (12 atoms, 400 k-points, spin-polarised): from 46 s (2 steps) to 1.8 min (4 steps) on 16 vCPUs (AMD EPYC), summing to 9.2 min.", "Our DFT code, r²SCAN finite-difference Γ-point phonons with their ground state, 3 runs (12 atoms, 400 k-points, spin-polarised): 19 min to 2.2 h each on 16 vCPUs, summing to 3.7 h.", "Together these used 62 vCPU-hours."]}}